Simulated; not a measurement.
{"title": "the dangling bond of (*Ge)₃Ge• taking F from NF₃, on Ge(111), with one H on each top Ge atom", "sort": "a dangling bond's halogenation", "process": "chemical etching, by neutral molecules or atoms in a vacuum, with no ions, light or solvent", "equation": "(*Ge)₃Ge• + NF₃(g) → (*Ge)₃GeF + NF₂(g)", "notation": "A star marks an atom that is bound to the rest of the solid, a dot a dangling bond, and (g) one molecule or atom in the gas.", "surface": "Ge(111), with one H on each top Ge atom. On the reacting Ge atom, H was taken off, which leaves a dangling bond.", "molecules": ["NF₃, nitrogen trifluoride"], "series": [{"series": "A dangling bond takes a halogen from a molecule (the surface: Ge(111), with one H on each top Ge atom; the site: 1; the atom's end groups: none; the atom's bonds to the solid: 3)", "what_changes": "the etchant", "here": "NF₃"}, {"series": "A dangling bond takes a halogen from a molecule (the etchant: NF₃; the atom's end groups: none; the atom's bonds to the solid: 3)", "what_changes": "the surface and its site", "here": "Ge(111), with one H on each top Ge atom; site 1; (*Ge)₃Ge"}], "method": {"slab": "The slab was cut from the bulk crystal, with 3 bilayers and an H-capped back. The lowest bilayer and its H are held. For this record DFT relaxed all but the 27 held atoms of the slab's 71 (Ge₅₄H₁₇), in a periodic cell of 12.00 by 12.00 Å at 120° (1.25 nm²) that is 30 Å high. The cell's sides and the held atoms' places were set beforehand, with our DFT code, another plane-wave PAW code.", "dft": "Plane-wave PAW DFT in VASP 6.6.1, with a cutoff of 500 eV, a 2×2 mesh of k-points shifted from Γ by 0.5 and 0.5 of a step, Gaussian smearing of 0.01 eV and a dipole correction. Each gas is one molecule in a box, at the same cutoff. The PAW datasets are VASP's F_GW_new, Ge_GW, Ge_d, H_GW and N_GW_new, whose projectors are applied in real space on slabs. Of an element's two, the one with the d shell as valence is for its atoms in the bonds that the search named, those that leave, those bound to N, O or F before the step, and a gas's. Structures were converged on r²SCAN+rVV10's own forces, to 0.045 eV/Å unless a doubt says otherwise, by our optimiser, in which a learned potential only chooses the next point. Each energy is then a single point from a fresh start, with its total moment held at a whole number. Where a closed shell on a slab had orbitals that polarise easily, or a narrow gap, a start with opposed moments was tried too, and a triplet if that won, if the gap was narrow or, in r²SCAN+rVV10, if one atom had filled and empty levels close together. A molecule with a small gap was tried at other total moments. Other methods began from r²SCAN+rVV10's moments, and on a slab kept an open shell's total. The lowest state is given, and that search can miss a lower one. The values in HSE06-D3(BJ), rev-vdW-DF2 and RPBE are such single points on r²SCAN+rVV10's structures, and not those methods' own minima or saddles. RPBE has no dispersion term, so can put a state that dispersion binds, as it does a large adsorbed molecule, far too high. Short launches in RPBE start each run, seed its spins, and print the charges of r²SCAN+rVV10's orbitals, which they then hold still. Their energies and forces, of which VASP can warn, aren't used. HSE06's exact exchange is on VASP's coarser grid (PRECFOCK = Fast), which by an estimate puts about 1% of such cases off by 0.02 to 0.05 eV, or over 10% of a small value.", "search": "Paths were searched with the potential PET-MAD (PET-MAD-S 1.6, learned from r²SCAN without spin), with D3(BJ) added. From 1 choice of reacting atoms it relaxed 112 poses with the bonds half made, tried to climb from 16 of them to saddles, and drove the bonds from 10 other starts, and found 13 paths, repeats included. 5 of the lowest paths were then tried in DFT. The record gives one that runs downhill from the gas if there is one, and otherwise the lowest, preferring those without side reactions. Each saddle has a negative curvature in DFT, and was followed down on both sides. A lower path, or another reaction altogether, may exist. Any barrier between the gas and the path's start wasn't searched for in DFT. Beside those counts, a second search from 39 new starts, with another learned potential, offered DFT two further paths. The path that is given came from it. The lowest product was also sought by a second search, from new starts.", "clusters": "A value “on a cluster” is the slab's in HSE06-D3(BJ), plus the named method's less HSE06-D3(BJ)'s on H9F3Ge4N, which is cut from each structure around the reacting atoms, with H on its 9 cut bonds. A gas is its own cluster. Those runs are PySCF's, all-electron and scalar-relativistic (X2C), with density fitting and no counterpoise correction. The functionals are in x2c-TZVPPall with added diffuse functions, and the VV10 and rVV10 terms are evaluated on densities that were converged without them. Whatever the cluster leaves out, such as most of a molecule's binding by dispersion, stays the hybrid's. As a test of the cut, the change from r²SCAN+rVV10 to HSE06-D3(BJ) in the barrier differs by 0.01 eV between cluster and slab, or 6% of that value. In six steps of deposition, ωB97M-V's values on a cluster lay a mean 0.07 eV (6%) from its values on the whole slab in our DFT code, mostly binding more, and 0.19 eV (25%) for one adsorption.", "zero_point_terms": "They are harmonic, from the vibrations of 8 atoms at and around the reacting bonds, with all the others held. DFT's are from central differences of 0.03 Å, which soften the turning of an X–H, so that a free H₂'s or HF's reads up to about 200i cm⁻¹. "}, "known_errors": ["For five abstractions of H from silanes and germane by H or Br atoms in the gas, whose measured activation energies are 0.03 to 0.22 eV, r²SCAN+rVV10 and HSE06-D3(BJ) gave no barrier, and CCSD(T) on r²SCAN+rVV10's paths was 67% too low, so all missed our mark. These checks, and any counts of repeated searches, are from calculations in our DFT code, another code. The quickest 26 of 28 steps that were searched afresh in both codes had the same sort of outcome, though in one a search found only a part of the path. Their r²SCAN+rVV10 barriers and other energies differed by a mean 0.018 eV (under 2%), and by at most 0.05 eV but for two reaction energies (0.13 and 0.28 eV), whose searches probably found different products. The other 2 weren't compared.", "In a random 44 steps with a whole barrier, a harder search from another seed moved that by a mean 0.04 eV (3%), and lowered no highest saddle by over 0.05 eV, but in two it found only a barrier 0.3 or 0.5 eV (5 or 48%) higher. Of eight with a partial or stray path, it lowered one by 1.05 eV (75% of those barriers' mean). Of 11 with no barrier, it gave a saddle in one. ", "Energies are electronic ones, extrapolated to no smearing, with no zero-point, thermal or entropy terms and no spin–orbit coupling. They hold for this slab and coverage, and the slab's size wasn't varied for this case."], "doubts": ["Semilocal DFT spreads an unpaired electron too widely, which usually lowers a radical's barriers, and can remove them."], "reacting_bonds": {"mechanism_searched": "The reacting Ge atom takes F from the molecule, whose rest leaves as a radical.", "site_and_mechanism": "directly", "bonds_to_form": ["Ge46–F73"], "bonds_to_break": ["F73–N72"]}, "outcome": "One saddle was found on the path.", "values": [{"quantity": "barrier", "definition": "The energy of the saddle less that of the adsorbed complex. The path itself starts 0.03 eV above the latter, and no barrier between those two was calculated.", "eV": {"r²SCAN+rVV10": 0.15, "HSE06-D3(BJ)": 0.3, "rev-vdW-DF2": 0.05, "RPBE": 0.03, "ωB97M-V on a cluster": 0.4}, "agreement": "The slab's 3 methods with dispersion span 0.25 eV, or 167% of r²SCAN+rVV10's value.", "zero_point_term_to_add_eV": {"r²SCAN+rVV10": -0.05}}, {"quantity": "saddle's energy from the gas", "definition": "The energy of the saddle less that of the reactants apart. It's negative where the saddle lies below the gas's level.", "eV": {"r²SCAN+rVV10": -0.01, "HSE06-D3(BJ)": 0.18, "rev-vdW-DF2": -0.1, "RPBE": 0.13, "ωB97M-V on a cluster": 0.27}, "agreement": "The slab's 3 methods with dispersion disagree on the sign, and span 0.28 eV.", "zero_point_term_to_add_eV": {"r²SCAN+rVV10": -0.04}}, {"quantity": "reverse barrier", "definition": "The energy of the saddle less that of the path's end.", "eV": {"r²SCAN+rVV10": 2.46, "HSE06-D3(BJ)": 2.58, "rev-vdW-DF2": 2.09, "RPBE": 2.11, "ωB97M-V on a cluster": 2.71}, "agreement": "The slab's 3 methods with dispersion span 0.49 eV, or 20% of r²SCAN+rVV10's value.", "zero_point_term_to_add_eV": {"r²SCAN+rVV10": 0.0}}, {"quantity": "largest rise", "definition": "Each method's own largest rise from one state to a later one, between the reactants and the products, among the states that it calculated. In r²SCAN+rVV10 it's from the path's end to the products apart.", "eV": {"r²SCAN+rVV10": 0.16, "HSE06-D3(BJ)": 0.3, "rev-vdW-DF2": 0.12, "RPBE": 0.13, "ωB97M-V on a cluster": 0.4}, "agreement": "The slab's 3 methods with dispersion span 0.18 eV, or 112% of r²SCAN+rVV10's value.", "zero_point_term_to_add_eV": {"r²SCAN+rVV10": -0.02}}, {"quantity": "adsorption energy", "definition": "The energy of the adsorbed complex less that of the reactants apart. It's negative where the gas binds, before it reacts. Only places near the reacting sites were searched.", "eV": {"r²SCAN+rVV10": -0.16, "HSE06-D3(BJ)": -0.12, "rev-vdW-DF2": -0.15, "RPBE": 0.09, "ωB97M-V on a cluster": -0.12}, "agreement": "The slab's 3 methods with dispersion agree on the sign, and span 0.04 eV, or 25% of r²SCAN+rVV10's value. RPBE, without dispersion, has the opposite sign to r²SCAN+rVV10.", "zero_point_term_to_add_eV": {"r²SCAN+rVV10": 0.01}}, {"quantity": "reaction energy", "definition": "The energy of the products apart less that of the reactants apart. It's negative where the step releases energy. The surface after was relaxed from this path's end, and may not be in its lowest form.", "eV": {"r²SCAN+rVV10": -2.32, "HSE06-D3(BJ)": -2.3, "rev-vdW-DF2": -2.08, "RPBE": -2.09, "ωB97M-V on a cluster": -2.32}, "agreement": "The slab's 3 methods with dispersion agree on the sign, and span 0.24 eV, or 10% of r²SCAN+rVV10's value. RPBE, without dispersion, has the same sign as r²SCAN+rVV10.", "zero_point_term_to_add_eV": {"r²SCAN+rVV10": -0.05}}, {"quantity": "reaction energy before anything leaves", "definition": "The energy of the path's end less that of the reactants apart.", "eV": {"r²SCAN+rVV10": -2.47, "HSE06-D3(BJ)": -2.4, "rev-vdW-DF2": -2.19, "RPBE": -1.98, "ωB97M-V on a cluster": -2.44}, "agreement": "The slab's 3 methods with dispersion agree on the sign, and span 0.28 eV, or 11% of r²SCAN+rVV10's value. RPBE, without dispersion, has the same sign as r²SCAN+rVV10.", "zero_point_term_to_add_eV": {"r²SCAN+rVV10": -0.03}}, {"quantity": "desorption energy of what leaves", "definition": "The energy of the products apart less that of the path's end. It includes the surface's relaxation afterwards, and no barrier to it was searched for.", "eV": {"r²SCAN+rVV10": 0.16, "HSE06-D3(BJ)": 0.1, "rev-vdW-DF2": 0.12, "RPBE": -0.11, "ωB97M-V on a cluster": 0.12}, "agreement": "The slab's 3 methods with dispersion agree on the sign, and span 0.06 eV, or 38% of r²SCAN+rVV10's value. RPBE, without dispersion, has the opposite sign to r²SCAN+rVV10.", "zero_point_term_to_add_eV": {"r²SCAN+rVV10": -0.02}}], "rate_constants": {"about": "log₁₀ of rates in s⁻¹ over one saddle at one site, by harmonic transition-state theory. Each takes its method's energies, and r²SCAN+rVV10's quantum vibrations of the atoms that the zero-point terms cover, with those under 50 cm⁻¹ raised to that. The spread is that of the methods with dispersion. It isn't the whole error, since tunnelling, other paths, anharmonic motion and the other atoms' entropy are left out. None is given where a barrier is too low for the theory, or from a molecule that the method binds by under 3kT. They haven't been checked against measurements, and aren't rates of growth or etching.", "tables": [{"of": "From the gas over the saddle. It's for a free site and an ideal gas at 1 Torr, and holds while adsorbed molecules mostly desorb again. None is given where they would mostly fill the site.", "rates": [{"celsius": 25, "log10_per_second": {"r²SCAN+rVV10": 2.5, "HSE06-D3(BJ)": -0.7, "rev-vdW-DF2": 4.1, "RPBE": 0.2, "ωB97M-V on a cluster": -2.3}, "spread_in_decades": 6.4}, {"celsius": 250, "log10_per_second": {"r²SCAN+rVV10": 2.7, "HSE06-D3(BJ)": 0.9, "rev-vdW-DF2": 3.6, "RPBE": 1.4, "ωB97M-V on a cluster": 0.0}, "spread_in_decades": 3.6}, {"celsius": 600, "log10_per_second": {"r²SCAN+rVV10": 3.1, "HSE06-D3(BJ)": 2.0, "rev-vdW-DF2": 3.6, "RPBE": 2.3, "ωB97M-V on a cluster": 1.4}, "spread_in_decades": 2.2}]}, {"of": "From the adsorbed complex over the saddle. The molecule can desorb instead, so this doesn't rank gases by how readily they react.", "rates": [{"celsius": 25, "log10_per_second": {"r²SCAN+rVV10": 10.5, "HSE06-D3(BJ)": 7.9, "rev-vdW-DF2": null, "RPBE": null, "ωB97M-V on a cluster": 6.3}}, {"celsius": 250, "log10_per_second": {"r²SCAN+rVV10": 11.4, "HSE06-D3(BJ)": null, "rev-vdW-DF2": null, "RPBE": null, "ωB97M-V on a cluster": null}}]}, {"of": "Backwards from the path's end over the saddle. The molecule can desorb instead, so this doesn't rank gases by how readily they react.", "rates": [{"celsius": 25, "log10_per_second": {"r²SCAN+rVV10": -29.5, "HSE06-D3(BJ)": null, "rev-vdW-DF2": -23.2, "RPBE": null, "ωB97M-V on a cluster": -33.7}}, {"celsius": 250, "log10_per_second": {"r²SCAN+rVV10": -11.6, "HSE06-D3(BJ)": null, "rev-vdW-DF2": null, "RPBE": null, "ωB97M-V on a cluster": null}}]}]}, "notes": ["A separate search over sites and conformers found no product of this equation alone that lies more than 0.05 eV below this path's."], "states": {"about": "All of these are r²SCAN+rVV10's, unless a key names another method. An atom's number is its place in the cell, and a bonded neighbour is any atom within about 1.3 times the sum of the covalent radii, which at a saddle can be a mere contact. Energies count from the surface before the step, with any arriving gas far away. An imaginary wavenumber is from DFT's curvature along a direction that the optimiser's model gave, so its size is roughly a lower limit. An atom's moment is that within its Voronoi cell. A slab's gap and edges are those of the whole thin slab at its k-points, surface states and underside included, so they aren't the material's own. Those points omit Γ, so they can overstate even the slab's gap, and serve only to compare states. Where a molecule has no bound empty level, its LUMO is a state of its box. The dipole is the whole cell's, and is positive where its positive end is on top. Bader's charges are left out where their basins were doubtful, and on a slab with covalent bonds between like atoms, where their signs can mislead. Hirshfeld's are on another scale, and are usually several times smaller. ", "in_order": [{"state": "the surface before the step", "is": "a minimum", "bonded_neighbours_Å": {"Ge46": "Ge39 2.44, Ge40 2.44, Ge37 2.44"}, "hirshfeld_charges_e": {"Ge46": 0.01}, "moments_muB": {"cell": 1.0, "Ge46": 0.6}, "gap_eV": {"r²SCAN+rVV10": 0.54, "HSE06-D3(BJ)": 0.88}, "band_edges_from_the_vacuum_eV": {"r²SCAN+rVV10": {"highest_filled": -4.71, "lowest_empty": -4.16}, "HSE06-D3(BJ)": {"highest_filled": -4.88, "lowest_empty": -4.0}}, "dipole_e_Å": -0.03}, {"state": "the arriving gas", "is": "a molecule of NF₃", "lengths_Å": {"F73–N72": 1.38}, "bonded_neighbours_Å": {"N72": "F75 1.38, F74 1.38, F73 1.38", "F73": "N72 1.38"}, "hirshfeld_charges_e": {"N72": 0.21, "F73": -0.07}, "homo_lumo_gap_eV": {"r²SCAN+rVV10": 8.01, "HSE06-D3(BJ)": 9.67}}, {"state": "the adsorbed complex", "is": "a minimum off the path, the lowest that was found with the gas whole, which may lie at another site", "energy_eV": -0.16, "lengths_Å": {"F73–N72": 1.39, "N72–Ge46": 3.45, "N72–H69": 2.86}, "bonded_neighbours_Å": {"Ge46": "Ge40 2.43, Ge39 2.43, Ge37 2.44", "H69": "Ge52 1.55", "N72": "F75 1.38, F74 1.38, F73 1.39", "F73": "N72 1.39"}, "hirshfeld_charges_e": {"Ge46": 0.0, "H69": -0.07, "N72": 0.22, "F73": -0.06}, "moments_muB": {"cell": 1.0, "Ge46": 0.56}, "gap_eV": {"r²SCAN+rVV10": 0.59, "HSE06-D3(BJ)": 0.93}, "dipole_e_Å": -0.06}, {"state": "the path's start", "is": "a minimum", "energy_eV": -0.13, "lengths_Å": {"Ge46–F73": 3.53, "F73–N72": 1.39}}, {"state": "the saddle", "is": "a saddle", "energy_eV": -0.01, "lengths_Å": {"Ge46–F73": 2.6, "F73–N72": 1.55}, "angles_deg": {"N72–F73–Ge46": 172}, "imaginary_wavenumber_per_cm": 430, "bonded_neighbours_Å": {"Ge46": "Ge40 2.43, Ge39 2.44, Ge37 2.44", "N72": "F74 1.37, F75 1.37, F73 1.55", "F73": "N72 1.55"}, "hirshfeld_charges_e": {"Ge46": 0.04, "N72": 0.2, "F73": -0.14}, "moments_muB": {"cell": 1.0, "Ge46": 0.44, "N72": 0.15}, "gap_eV": {"r²SCAN+rVV10": 0.6, "HSE06-D3(BJ)": 0.96}, "dipole_e_Å": -0.03}, {"state": "the path's end", "is": "a minimum", "energy_eV": -2.47, "lengths_Å": {"Ge46–F73": 1.78, "F73–N72": 2.75}, "bonded_neighbours_Å": {"Ge46": "F73 1.78, Ge39 2.43, Ge37 2.44, Ge40 2.44", "N72": "F74 1.36, F75 1.36", "F73": "Ge46 1.78"}, "hirshfeld_charges_e": {"Ge46": 0.17, "N72": 0.12, "F73": -0.26}, "moments_muB": {"cell": 1.0, "N72": 0.8}, "gap_eV": {"r²SCAN+rVV10": 1.21, "HSE06-D3(BJ)": 1.81}, "dipole_e_Å": -0.2}, {"state": "the surface after the step", "is": "a minimum", "lengths_Å": {"Ge46–F73": 1.77}, "bonded_neighbours_Å": {"Ge46": "F73 1.77, Ge39 2.44, Ge40 2.44, Ge37 2.44", "F73": "Ge46 1.77"}, "hirshfeld_charges_e": {"Ge46": 0.17, "F73": -0.26}, "gap_eV": {"r²SCAN+rVV10": 1.48, "HSE06-D3(BJ)": 1.81}, "band_edges_from_the_vacuum_eV": {"r²SCAN+rVV10": {"highest_filled": -4.99, "lowest_empty": -3.51}, "HSE06-D3(BJ)": {"highest_filled": -5.18, "lowest_empty": -3.37}}, "dipole_e_Å": -0.22}, {"state": "the leaving gas", "is": "a molecule of NF₂", "bonded_neighbours_Å": {"N72": "F74 1.36, F75 1.36"}, "hirshfeld_charges_e": {"N72": 0.12}, "moments_muB": {"molecule": 1.0, "N72": 0.79}, "homo_lumo_gap_eV": {"r²SCAN+rVV10": 3.43, "HSE06-D3(BJ)": 5.03}}]}, "structures": {"about": "Positions in Å of the reacting groups and the atoms that hold them, with the vacuum along +z. The minima and saddles are r²SCAN+rVV10's. The slab is periodic in its plane, so two bonded atoms may be printed a cell apart.", "the path's start": "Ge37 2.01 8.08 14.07; Ge39 4.00 4.62 14.07; Ge40 6.00 8.08 14.08; Ge46 4.00 6.92 14.86; N72 5.99 8.59 19.04; F73 5.46 8.02 17.88; F74 5.34 9.81 19.06; F75 7.26 8.95 18.62", "the saddle": "Ge37 2.00 8.08 14.07; Ge39 4.01 4.61 14.07; Ge40 6.00 8.08 14.07; Ge46 4.01 6.92 14.85; N72 5.08 7.91 18.72; F73 4.61 7.44 17.32; F74 4.46 9.12 18.79; F75 6.37 8.25 18.45", "the path's end": "Ge37 1.98 8.10 14.06; Ge39 4.00 4.58 14.04; Ge40 6.02 8.10 14.09; Ge46 3.99 6.91 14.75; N72 4.79 8.23 18.70; F73 3.92 6.80 16.52; F74 4.11 9.20 18.05; F75 5.95 8.13 17.99"}, "run_times": ["search for the step's paths with the learned potential PET-MAD and D3(BJ) (75 atoms): 891 s on 16 vCPUs (Intel Xeon).", "starts for a second search with the learned potential PET-MAD and D3(BJ) (75 atoms): 171 s on 8 vCPUs (Intel Xeon).", "searches for saddles and their ends with a learned potential, and not DFT (75 atoms): 15 s on one shared H100.", "single points on a second search's paths with the learned potential PET-MAD and D3(BJ) (75 atoms): 64 s on 4 vCPUs (AMD EPYC).", "search for the lowest product with the learned potential PET-MAD and D3(BJ) (75 atoms): 89 s on 16 vCPUs (AMD EPYC).", "first guesses at the step's saddles with the learned potential PET-MAD and D3(BJ) (75 atoms): 217 s on 16 vCPUs (AMD EPYC).", "relaxations with a learned potential, and not DFT (72 atoms): 8 s on one shared H100.", "checks of the proposed structures with the learned potential PET-MAD and D3(BJ) (75 atoms): 27 s on 8 vCPUs (AMD EPYC).", "single points of a molecule or a capped cluster in HSE06-D3(BJ), ωB97M-V, r²SCAN+rVV10, in a triple-zeta basis, in PySCF, 4 runs (3 to 14 atoms): 16 to 238 s each on 8 vCPUs (AMD EPYC, Intel Xeon).", "single points of a molecule or a capped cluster in HSE06-D3(BJ), ωB97M-V, r²SCAN+rVV10, in a triple-zeta basis, in PySCF, 3 runs (17 atoms): 422 to 484 s each on 16 vCPUs (Intel Xeon)."]}